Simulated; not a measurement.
{"material": "R-3m PtCoO₂(01-12) on P6/mmm MgB₂(10-11)", "family": "joints between two conductors", "design": {"substrate": "MgB2", "film": "PtCoO2", "fit": 1}, "method": "One abrupt interface between two stoichiometric slabs in vacuum, at 0 K, with the film strained to the substrate. Indices are on the axes of each space group's standard setting. Each crystal was relaxed beforehand in r²SCAN+rVV10 in VASP. The learned potential PET-MAD ranked its faces and endings, and with D3 chose the arrangement, and but for magnetic metals and some other magnets set the film's thinning and inner displacements and each slab's far face, which DFT holds as they are. r²SCAN+rVV10 in our DFT code (PAW, 480 eV, dipole correction) relaxed up to 6 Å on each side of the interface, and the same atoms of each slab alone, for up to three pairs of endings. The values are those of the pair with the highest work of separation less the cost of its two cuts, which is the potential's less what the bare slabs gain in DFT.", "check_against_measurements": {"summary": "The works were compared with published values for 30 pairs. The 6 pairs of solid elements, whose values rest on estimated surface energies, were 0.27 J/m² off (root mean square), but the 24 of a metal on a carbide, nitride or boride, mostly measured as liquid drops and then raised by 28% (the median by which the solid metals' calculated surface energies exceed their liquids' measured surface tensions), were 1.3 J/m² too high on average, and their differences hardly beat predicting none (1.15 against 1.26 J/m²). The work functions of 41 faces, nearly all of elements, were 0.31 eV off, and 0.11 eV too low on average. Works between other compounds, and the distance, are unchecked. About a fifth of the library was added after this comparison: most of its magnets, ordered alloys and semimetals, every crystal of over 24 atoms, and those with Pr, Nd or a noble gas.", "properties": {"work of separation": {"bar": "missed, with an error in a change of 1.18 J/m², against a bar of 0.45 and 1.44 for predicting no change", "least_change_taken_as_resolved": "1.45 J/m²"}, "contact potential": {"bar": "missed, with an error in a change of 0.41 eV, against a bar of 0.30 and 0.82 for predicting no change", "least_change_taken_as_resolved": "0.45 eV"}}}, "warnings": ["Nothing tests how far the two crystals would react in time, or whether this interface could be grown. Other faces, endings or oxygen contents can give very different values."], "substrate": {"formula": "MgB2", "space_group": "P6/mmm", "lattice_lengths_A": [3.068, 3.068, 3.491], "face": "(10-11)", "cells_in_the_ending": 1, "outer_planes_before_relaxing": "B, Mg at 0.4 Å, B at 0.7 Å, B at 2.1 Å", "on_the_relaxed_bare_face": "each element's outermost atom lies at a depth of 0.0 Å for B and 0.2 Å for Mg", "bare_work_function_eV": 3.6}, "film": {"formula": "PtCoO2", "space_group": "R-3m", "lattice_lengths_A": [2.815, 2.815, 17.819], "face": "(01-12)", "cells_in_the_ending": 1, "outer_planes_before_relaxing": "O, PtCo at 0.5 Å, O at 1.1 Å, O at 2.4 Å", "on_the_relaxed_bare_face": "each element's outermost atom lies at a depth of 0.0 Å for O, 0.5 Å for Co and 0.6 Å for Pt", "note": "The lattice lengths are the unstrained crystal's, and the bare levels the strained film's.", "bare_work_function_eV": 4.99}, "fit": "3 cells of PtCoO₂(01-12) on 4 of MgB₂(10-11), with [01-1-1] along [1-210], in 53.8 Å² and 132 atoms; the film is strained by +3.9% and −0.4% in the plane and −1.1% along its normal", "values": {"work_of_separation_J_per_m2": 2.4, "shortest_distance_across_A": 1.46, "contact_potential_eV": 1.4}, "standard_errors": {}, "definitions": {"work_of_separation_J_per_m2": "The energy to part the interface into two relaxed slabs, with the film still strained.", "shortest_distance_across_A": "The shortest distance between an atom of the substrate and one of the film.", "contact_potential_eV": "The film's work function less the substrate's, on the bare faces that join."}, "search": ["the learned potential PET-MAD, with D3's dispersion, relaxed 32 placings, and has a work of separation of 2.76 J/m² for this one", "MgB₂ ends, before relaxing and in one cell of its face, in B, Mg at 0.4 Å, B at 0.7 Å, B at 2.1 Å", "PtCoO₂ ends, before relaxing and in one cell of its face, in O, PtCo at 0.5 Å, O at 1.1 Å, O at 2.4 Å"], "other_endings": [], "bonding": "shortest distance across 1.46 Å (O–B, the film's atom first); contacts within 1.17 times their covalent radii and 0.7 Å of both atoms' shortest: O–B 1.9 per nm² at 1.46 Å, O–Mg 1.9 per nm² at 1.94 Å, Co–B 1.9 per nm² at 1.99 Å, Pt–B 5.6 per nm² at 2.15–2.46 Å, Pt–Mg 3.7 per nm² at 2.61 Å, Co–Mg 1.9 per nm² at 2.62 Å", "structure": {"cell_A": [[-6.135, 0.0, 0.0], [0.0, -8.774, 0.0], [0.0, 0.0, 35.84]], "symbols": "B Mg B B Mg B B Mg B B Mg B B Mg B B Mg B B Mg B B Mg B B Mg B B Mg B B Mg B B Mg B B Mg B B Mg B B Mg B B Mg B B Mg B B Mg B B Mg B B Mg B B Mg B B Mg B B Mg B B Mg B O Co Pt O O Co Pt O O Co Pt O O Co Pt O O Co Pt O O Co Pt O O Co Pt O O Co Pt O O Co Pt O O Co Pt O O Co Pt O O Co Pt O O Co Pt O O Co Pt O O Co Pt O", "substrate_atoms": 72, "positions_from_the_learned_potential_A": [[-4.6, -1.58, 6.57], [-3.07, -3.57, 6.7], [-3.07, -1.13, 6.91], [-3.07, -0.05, 8.49], [-4.6, -2.03, 8.93], [-3.07, -3.97, 9.17], [-3.07, -2.91, 10.6], [-3.07, -0.43, 10.96], [-4.6, -2.36, 11.29], [-4.6, -1.29, 12.7], [-3.08, -3.22, 13.04], [-3.07, -0.74, 13.39], [-4.62, -4.06, 14.78], [-4.63, -1.6, 15.1], [-3.09, -3.53, 15.46], [-3.16, -2.44, 16.88], [-4.6, -4.32, 17.15], [-4.68, -2.01, 17.44], [-1.53, -1.58, 6.57], [-0.0, -3.57, 6.7], [-6.13, -1.13, 6.91], [-6.13, -0.05, 8.49], [-1.54, -2.03, 8.93], [-0.0, -3.97, 9.17], [-6.13, -2.91, 10.6], [-0.0, -0.43, 10.96], [-1.53, -2.36, 11.29], [-1.53, -1.29, 12.7], [-0.01, -3.22, 13.04], [-6.13, -0.74, 13.39], [-1.56, -4.07, 14.78], [-1.57, -1.6, 15.1], [-0.05, -3.52, 15.48], [-0.09, -2.4, 16.85], [-1.51, -4.38, 17.23], [-1.69, -2.02, 17.64], [-3.07, -5.97, 6.57], [-1.54, -7.95, 6.7], [-1.53, -5.52, 6.91], [-1.53, -4.44, 8.49], [-3.07, -6.42, 8.93], [-1.53, -8.36, 9.17], [-1.53, -7.29, 10.6], [-1.54, -4.82, 10.96], [-3.07, -6.75, 11.29], [-3.07, -5.68, 12.7], [-1.53, -7.6, 13.03], [-1.54, -5.14, 13.39], [-3.05, -8.43, 14.79], [-3.05, -6.0, 15.14], [-1.5, -7.9, 15.45], [-1.44, -6.84, 16.84], [-3.09, -0.03, 17.24], [-2.89, -6.46, 17.6], [-6.13, -5.97, 6.57], [-4.61, -7.95, 6.7], [-4.6, -5.52, 6.91], [-4.6, -4.44, 8.49], [-0.0, -6.42, 8.93], [-4.6, -8.36, 9.17], [-4.6, -7.29, 10.6], [-4.6, -4.82, 10.96], [-6.14, -6.75, 11.29], [-0.0, -5.68, 12.7], [-4.59, -7.6, 13.05], [-4.61, -5.14, 13.39], [-6.1, -8.43, 14.78], [-6.11, -5.98, 15.12], [-4.56, -7.91, 15.51], [-4.48, -6.88, 17.06], [-0.05, -0.06, 17.16], [-6.05, -6.48, 17.63], [-1.38, -0.45, 29.27], [-2.44, -7.76, 28.79], [-5.63, -0.44, 28.73], [-3.65, -0.45, 28.36], [-2.04, -7.76, 26.99], [-3.17, -0.45, 26.52], [-0.1, -7.76, 26.47], [-4.29, -7.76, 26.0], [-2.66, -0.45, 24.7], [-3.78, -7.76, 24.2], [-0.71, -0.45, 24.2], [-4.9, -0.44, 23.68], [-3.27, -7.77, 22.37], [-4.4, -0.46, 21.84], [-1.34, -7.77, 21.86], [-5.53, -7.78, 21.36], [-3.89, -0.47, 19.96], [-5.05, -7.73, 19.54], [-1.9, -0.51, 19.5], [-6.11, -0.41, 19.07], [-1.38, -3.37, 29.27], [-2.44, -1.91, 28.79], [-5.63, -3.37, 28.73], [-3.65, -3.37, 28.36], [-2.04, -1.91, 26.99], [-3.17, -3.37, 26.52], [-0.1, -1.91, 26.47], [-4.29, -1.91, 26.0], [-2.66, -3.37, 24.7], [-3.78, -1.91, 24.2], [-0.71, -3.37, 24.2], [-4.9, -3.37, 23.7], [-3.28, -1.91, 22.38], [-4.41, -3.36, 21.88], [-1.32, -1.9, 21.93], [-5.53, -1.91, 21.41], [-3.92, -3.36, 20.02], [-5.03, -1.92, 19.44], [-1.94, -3.38, 19.59], [-0.01, -3.48, 19.09], [-1.38, -6.3, 29.27], [-2.44, -4.83, 28.79], [-5.63, -6.29, 28.73], [-3.65, -6.3, 28.36], [-2.04, -4.83, 26.99], [-3.17, -6.3, 26.52], [-0.1, -4.83, 26.47], [-4.29, -4.83, 26.0], [-2.66, -6.3, 24.7], [-3.78, -4.84, 24.2], [-0.71, -6.3, 24.2], [-4.9, -6.3, 23.71], [-3.29, -4.84, 22.39], [-4.42, -6.31, 21.9], [-1.35, -4.84, 21.93], [-5.55, -4.84, 21.47], [-3.96, -6.29, 20.1], [-5.07, -4.84, 19.64], [-2.07, -6.26, 19.59], [-0.09, -6.26, 19.06]], "relaxed_positions_A": [[-4.6, -1.58, 6.57], [-3.07, -3.57, 6.7], [-3.07, -1.13, 6.91], [-3.07, -0.05, 8.49], [-4.6, -2.03, 8.93], [-3.07, -3.97, 9.17], [-3.07, -2.91, 10.6], [-3.07, -0.43, 10.96], [-4.6, -2.36, 11.29], [-4.6, -1.29, 12.7], [-3.07, -3.22, 13.05], [-3.07, -0.74, 13.43], [-4.63, -4.08, 14.83], [-4.62, -1.6, 15.14], [-3.07, -3.55, 15.51], [-3.15, -2.46, 16.94], [-4.57, -4.35, 17.2], [-4.67, -2.04, 17.52], [-1.53, -1.58, 6.57], [-0.0, -3.57, 6.7], [-6.13, -1.13, 6.91], [-6.13, -0.05, 8.49], [-1.54, -2.03, 8.93], [-0.0, -3.97, 9.17], [-6.13, -2.91, 10.6], [-0.0, -0.43, 10.96], [-1.53, -2.36, 11.29], [-1.53, -1.29, 12.7], [-0.0, -3.21, 13.06], [-6.13, -0.74, 13.43], [-1.56, -4.09, 14.83], [-1.57, -1.61, 15.14], [-0.03, -3.53, 15.55], [-0.1, -2.4, 16.93], [-1.49, -4.38, 17.34], [-1.69, -2.02, 17.69], [-3.07, -5.97, 6.57], [-1.54, -7.95, 6.7], [-1.53, -5.52, 6.91], [-1.53, -4.44, 8.49], [-3.07, -6.42, 8.93], [-1.53, -8.36, 9.17], [-1.53, -7.29, 10.6], [-1.54, -4.82, 10.96], [-3.07, -6.75, 11.29], [-3.07, -5.68, 12.7], [-1.52, -7.6, 13.05], [-1.52, -5.14, 13.43], [-3.04, -8.44, 14.83], [-3.04, -6.01, 15.19], [-1.5, -7.91, 15.51], [-1.41, -6.85, 16.9], [-3.09, -0.06, 17.33], [-2.86, -6.5, 17.69], [-6.13, -5.97, 6.57], [-4.61, -7.95, 6.7], [-4.6, -5.52, 6.91], [-4.6, -4.44, 8.49], [-0.0, -6.42, 8.93], [-4.6, -8.36, 9.17], [-4.6, -7.29, 10.6], [-4.6, -4.82, 10.96], [-6.14, -6.75, 11.29], [0.0, -5.68, 12.7], [-4.59, -7.6, 13.07], [-4.59, -5.14, 13.43], [-6.09, -8.45, 14.83], [-6.11, -5.99, 15.16], [-4.56, -7.92, 15.58], [-4.47, -6.91, 17.17], [-0.04, -0.07, 17.23], [-6.06, -6.51, 17.72], [-1.42, -0.46, 29.34], [-2.48, -7.77, 28.86], [-5.67, -0.46, 28.81], [-3.69, -0.46, 28.43], [-2.08, -7.77, 27.06], [-3.21, -0.46, 26.59], [-0.14, -7.77, 26.54], [-4.33, -7.77, 26.08], [-2.7, -0.46, 24.77], [-3.82, -7.78, 24.27], [-0.75, -0.46, 24.27], [-4.95, -0.46, 23.75], [-3.32, -7.78, 22.45], [-4.44, -0.48, 21.92], [-1.38, -7.79, 21.95], [-5.58, -7.8, 21.44], [-3.93, -0.49, 20.05], [-5.07, -7.74, 19.6], [-1.93, -0.52, 19.61], [-6.15, -0.41, 19.14], [-1.42, -3.39, 29.34], [-2.48, -1.92, 28.86], [-5.67, -3.38, 28.81], [-3.69, -3.39, 28.43], [-2.08, -1.92, 27.06], [-3.21, -3.39, 26.59], [-0.14, -1.92, 26.54], [-4.33, -1.92, 26.08], [-2.7, -3.39, 24.77], [-3.82, -1.93, 24.27], [-0.75, -3.39, 24.27], [-4.95, -3.39, 23.78], [-3.31, -1.93, 22.46], [-4.46, -3.37, 21.95], [-1.35, -1.92, 22.02], [-5.58, -1.92, 21.48], [-3.96, -3.37, 20.12], [-5.07, -1.94, 19.47], [-1.98, -3.39, 19.71], [-0.06, -3.51, 19.17], [-1.42, -6.31, 29.34], [-2.48, -4.85, 28.86], [-5.67, -6.31, 28.81], [-3.69, -6.31, 28.43], [-2.08, -4.85, 27.06], [-3.21, -6.31, 26.59], [-0.14, -4.85, 26.54], [-4.33, -4.85, 26.08], [-2.7, -6.31, 24.77], [-3.82, -4.85, 24.27], [-0.75, -6.31, 24.27], [-4.95, -6.32, 23.79], [-3.33, -4.85, 22.46], [-4.46, -6.32, 21.98], [-1.39, -4.85, 21.99], [-5.6, -4.85, 21.53], [-3.99, -6.3, 20.18], [-5.11, -4.86, 19.71], [-2.1, -6.29, 19.69], [-0.12, -6.27, 19.15]], "largest_force_eV_per_A": 0.054}, "run_times": ["structure search with the learned potential PET-MAD and D3 (132 atoms): 212 s on 16 vCPUs (AMD EPYC).", "r²SCAN+rVV10 relaxation of a slab in our DFT code, 3 runs (60 to 132 atoms): 47 to 269 s each on 16 vCPUs (AMD EPYC, Intel Xeon).", "r²SCAN+rVV10 single point of a slab in our DFT code, 3 runs (60 to 132 atoms): 34 to 208 s each on 16 vCPUs (AMD EPYC, Intel Xeon)."]}